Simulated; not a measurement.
{"formula": "MnNi4Zn5", "space_group": "P4/mmm", "property": "magnetic ground state among collinear orders", "method": {"name": "r²SCAN", "program": "dft", "known_error": "On metals of V to Ni other than oxides and halides in our tests, it told rightly whether a magnet has a net moment or is an antiferromagnet in 82 of 96, made strong magnets' net moments 14% too large on average, and gave moments to 13 of 22 that have no magnetic order. Its competing phases and elements may have used any of our builds. Put on one zero, their energies agreed within 0.13 meV per atom in nine of ten, but about one magnetic run in fifty ended in another state."}, "notes": ["The moments are spins alone, and a site's is that within a sphere whose radius is about 0.4 of its atom's shortest bond.", "A label such as Ni1 counts that element's sites, in the structure's order.", "Plain r²SCAN's moments in the antiferromagnetic metals that we tested were about right where the measured ones are large, but 1 to 2 μB too high where those are about 2 μB or less. Plain r²SCAN also gives moments, small or large, to many metals that have no magnetic order."], "caution": "Some of these results are doubtful; see the notes after them.", "values": {"magnetic_order": "antiferromagnetic", "kind_of_order_is_decided_in_this_method": false, "net_moment_μB_per_formula_unit": 0.0, "site_moments_μB": {"Mn": [3.78, -3.78], "Ni1": [0.12, -0.12], "Zn2": [0.03, -0.03]}, "list_of_orders": [{"order": "the ground state's order (spins opposed in none of the Mn–Mn pairs at 2.72 Å and all at 16.30 Å)", "energy_meV_per_magnetic_atom": -12.7}, {"order": "spins opposed in none of the Mn–Mn pairs at 2.72 Å and half at 16.30 Å", "energy_meV_per_magnetic_atom": -5.9}, {"order": "parallel spins", "energy_meV_per_magnetic_atom": 0}, {"order": "spins opposed in all of the Mn–Mn pairs at 2.72 Å and none at 16.30 Å", "energy_meV_per_magnetic_atom": 42}]}, "structure": {"cell": {"a": 2.724, "c": 16.304}, "sites": [["Mn", "1a", 0, 0, 0], ["Ni", "2g", 0, 0, 0.2131], ["Ni", "2g", 0, 0, 0.4044], ["Zn", "1d", 0.5, 0.5, 0.5], ["Zn", "2h", 0.5, 0.5, 0.1168], ["Zn", "2h", 0.5, 0.5, 0.3086]], "relaxed_in": "r²SCAN", "starting_structure": "a calculated one from the Alexandria database"}, "ground_state": {"method": "r²SCAN", "program": "dft", "energy_above_hull_meV_per_atom": 32}, "notes_on_the_results": {"notes": ["By their coarse meshes of k-points, the list's energies can be several meV off.", "The crystal's relaxation moved far from the starting structure.", "The magnetic order is undecided, since the lowest states are too close to rank with confidence. One of them has a net moment of 3.6 μB per formula unit, and the values are for another. Spins are parallel out to 15.88 Å, and opposed in all of the Mn–Mn pairs at 16.30 Å and in none at 16.34 Å. The spins form alternating (001) layers, 16.3 Å apart.", "This is the lowest state found from 13 collinear starts. The list's distances and energies, per Mn, are from rougher runs with fewer k-points, on the structure relaxed from parallel spins. With the full k-points, and relaxed only where that promised a gain, this state lies 1.9 meV per Mn below parallel spins. Relaxing this order promised next to no gain, so its structure is the one to which the parallel start relaxed. The list leaves out further states, from +66 up."]}}